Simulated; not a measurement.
{"material": "amorphous SiO₂/largely crystalline HfO₂ with an oxide layer of 75% Ti and 25% Bi", "family": "dipole layers between amorphous silica and largely crystalline hafnia", "design": {"dopant": "Ti", "codopant": "Bi", "share": 25}, "added_cations_1e14_per_cm2": {"Bi": 1.81, "Ti": 5.44}, "method": "Learned potentials made this structure. NEP89 quenched the two films, and PET-MAD relaxed them, and then, with every mass set to 25 u, melted the middle of the stack at 5000 K, held it at 3200 K for 4.5 ps, cooled it to 1400 K in 9 ps and then to 100 K, and relaxed it. r²SCAN at 500 eV (PAW, Γ point, dipole correction) then relaxed it for up to 12 steps, towards 0.12 eV/Å. Atoms tagged 0 stayed where the potentials put them, and those tagged 2 moved as one body. The undoped stacks' and crystalline oxides' values were calculated beforehand in the DFT code, with the same PAW files. A threshold shift is the vacuum step of a blank, which is the same stack with a layer of HfO₂, less this stack's.", "check_against_measurements": "This method missed its check: for six elements, differences between mean shifts were 0.32 V off, where 0.25 was allowed and predicting no change gives 0.44. That supports a large change's direction, and not its size. The other quantities are unchecked. No measured shift was compared for Bi. Measured with Ti alone, in other stacks: about +0.25 V for 1 nm of its oxide (Maeng et al., Applied Physics Letters 96, 082905, 2010).", "limits": "There is no silicon channel, gate metal or fixed charge, and the layer was put at the interface by hand. The potentials have no explicit long-range electrostatics. PET-MAD's energies favour large dipoles more than r²SCAN's do, so it probably exaggerates differences between layers. The slab's free faces can set its gap. The melt's height is fixed by an assumed volume for each oxide, which the added thickness mostly repeats.", "note": "This is one small glass. Its step scatters from glass to glass by 0.6 to 1.2 V, depending on the layer, so only the mean of many is a prediction. A state's shares are as the DFT code divides it among the atoms, and another division would give other shares.", "zero_of_the_shifts": "The blank only adds HfO₂ to HfO₂, which should shift nothing, yet its vacuum step lies 0.26 ± 0.05 V from that of the stack with no layer, for an unknown cause. So the zero of these shifts is unsure by about that much, and those from the blank were mostly more negative than the measured ones.", "threshold_shift_of_all_cells_V": {"mean": -0.28, "standard_error": 0.057, "cells": 126, "mean_from_the_stack_with_no_layer": -0.018}, "r2SCAN": {"vacuum_step_hafnia_less_silica_eV": -0.753, "slab_gap_eV": 3.184, "highest_filled_state_shares": {"Si": 0.0, "O": 0.95, "Hf": 0.05, "Ti": 0.0, "Bi": 0.0}, "lowest_empty_state_shares": {"Si": 0.01, "O": 0.21, "Hf": 0.01, "Ti": 0.7, "Bi": 0.09}, "threshold_shift_V": -0.72, "largest_force_left_eV_per_angstrom": 0.658, "dopants": {"Bi": {"effective_coordination_number": 2.89, "oxygen_bond_angstrom": 2.126, "share_of_its_oxygens_on_Si": 0.0, "share_of_its_oxygens_on_Hf": 0.67}, "Ti": {"effective_coordination_number": 4.24, "oxygen_bond_angstrom": 1.87, "share_of_its_oxygens_on_Si": 0.17, "share_of_its_oxygens_on_Hf": 0.62}}, "Si_O_Si_bridges": 43, "oxygens_on_one_Si": 10, "O_O_bonds": 0}, "structure_from_the_learned_potentials": {"cell_angstrom": [10.5, 10.5, 29.0], "elements": "Si Si O O O O O Si O O Si O O O Si O O O Si O O Si Si O O O O Si O O O O Si O Si O Si O Si O O O O O Si O Si Si Si O O Si Si O O O O O O Si O O O O O Si O Si Si O Si O O O O Hf O Hf Hf Hf O O O O O O Hf Hf Hf O O O Hf Hf Hf O O O O O Hf O O O O Hf Hf O O Hf O Hf O O O Hf Hf O O O Hf Hf O O Hf O Hf Hf O Hf O Hf O O O O O O O O O O O O O O O O O O O Ti O Ti O Bi O Ti O O Ti Bi O O Ti O Ti", "tags": "00011101010000001100100100011011000111101101111110000000010110110001011022212212211211211212211211212222111122221212121212111122212211111111222211111111111111111111111", "positions_angstrom": [[7.484, 8.54, 6.092], [7.099, 0.85, 6.081], [1.597, 6.34, 5.75], [5.879, 1.011, 11.73], [5.656, 4.096, 12.045], [8.839, 7.274, 13.852], [4.735, 9.194, 8.759], [1.353, 8.098, 11.008], [6.748, 2.186, 5.215], [8.314, 0.124, 11.413], [2.865, 2.581, 6.217], [6.34, 3.605, 7.325], [8.898, 7.745, 6.139], [1.711, 3.65, 5.781], [1.023, 4.974, 6.392], [5.766, 0.5, 6.981], [8.11, 4.91, 11.924], [4.38, 8.441, 14.54], [5.43, 6.338, 5.856], [4.28, 2.982, 5.577], [7.53, 2.625, 10.688], [6.027, 9.98, 8.231], [9.657, 0.68, 7.911], [6.235, 7.266, 17.981], [5.428, 6.012, 7.471], [2.886, 7.628, 7.707], [1.308, 4.886, 7.994], [4.082, 3.718, 11.736], [1.0, 6.644, 10.337], [9.919, 5.189, 6.2], [6.702, 0.383, 9.373], [6.562, 9.224, 13.366], [6.574, 5.019, 8.108], [10.076, 2.051, 8.706], [5.82, 3.424, 5.784], [1.759, 2.787, 10.045], [7.14, 1.035, 10.758], [3.773, 2.234, 12.363], [10.135, 7.613, 16.728], [6.456, 7.503, 5.426], [3.725, 1.025, 10.072], [10.242, 4.387, 9.924], [7.07, 8.876, 7.64], [9.275, 8.989, 16.488], [6.985, 4.138, 11.067], [6.585, 4.884, 9.699], [5.022, 9.64, 13.71], [4.262, 0.884, 11.621], [9.793, 0.031, 10.727], [3.097, 2.569, 7.817], [2.08, 8.963, 5.621], [1.762, 10.338, 6.451], [2.645, 7.499, 6.102], [8.332, 1.097, 7.101], [2.472, 10.2, 7.895], [7.482, 9.965, 5.281], [10.321, 6.966, 8.151], [2.551, 8.712, 10.111], [4.007, 6.961, 5.413], [0.457, 5.712, 9.141], [4.01, 10.018, 12.435], [2.395, 1.121, 5.697], [9.52, 10.172, 9.149], [4.121, 3.596, 10.095], [0.201, 0.15, 6.781], [9.241, 6.435, 7.029], [7.943, 5.784, 7.721], [0.17, 2.776, 9.986], [3.154, 8.936, 8.629], [0.178, 9.251, 11.145], [3.182, 2.454, 9.414], [5.884, 4.93, 5.128], [5.491, 4.194, 21.855], [5.493, 7.694, 21.849], [8.018, 0.7, 22.049], [10.403, 7.587, 19.85], [8.015, 7.698, 22.046], [4.234, 0.694, 23.432], [2.439, 9.333, 17.807], [9.484, 4.196, 23.444], [2.764, 7.691, 22.04], [0.242, 5.386, 13.542], [1.351, 6.039, 20.146], [0.244, 0.707, 21.851], [9.122, 6.384, 16.924], [6.661, 4.124, 18.169], [4.236, 4.192, 23.438], [5.333, 4.163, 19.692], [2.733, 6.052, 18.573], [5.524, 2.446, 23.812], [10.341, 1.555, 11.078], [0.24, 4.194, 21.861], [9.484, 7.697, 23.433], [5.016, 7.712, 16.261], [7.899, 5.757, 18.414], [3.085, 2.44, 23.867], [3.224, 7.256, 16.988], [9.395, 2.413, 20.088], [0.276, 9.448, 23.795], [1.732, 9.876, 16.026], [1.652, 9.444, 22.328], [0.242, 7.693, 21.851], [2.768, 0.697, 22.042], [3.085, 9.442, 23.853], [5.373, 5.808, 15.686], [0.207, 0.807, 19.75], [0.016, 4.118, 19.69], [6.67, 5.944, 20.183], [8.334, 5.952, 23.866], [9.488, 0.698, 23.436], [5.495, 0.704, 21.853], [1.648, 2.444, 22.341], [0.792, 7.724, 17.956], [5.524, 9.445, 23.8], [5.765, 2.873, 15.636], [6.9, 5.946, 22.338], [5.16, 0.952, 16.556], [8.016, 4.197, 22.058], [4.316, 9.742, 17.247], [3.086, 5.947, 23.864], [5.306, 7.652, 19.778], [6.903, 9.448, 22.336], [6.718, 9.188, 16.227], [9.049, 0.493, 18.593], [7.619, 9.576, 18.147], [6.803, 2.645, 20.196], [4.233, 7.691, 23.428], [1.648, 5.941, 22.34], [8.337, 9.447, 23.864], [8.067, 9.307, 14.661], [0.274, 5.949, 23.812], [6.9, 2.448, 22.343], [4.045, 4.576, 17.858], [3.415, 8.176, 19.289], [6.524, 9.3, 19.88], [8.24, 0.793, 14.855], [8.736, 8.125, 18.991], [1.573, 4.214, 18.308], [0.927, 9.405, 20.099], [5.161, 0.521, 14.594], [8.336, 2.446, 23.872], [5.524, 5.945, 23.804], [0.276, 2.444, 23.815], [2.764, 4.193, 22.055], [9.344, 5.795, 19.864], [8.33, 4.074, 14.574], [1.787, 0.777, 18.397], [1.174, 2.566, 13.998], [1.393, 2.488, 20.178], [6.761, 1.092, 17.784], [4.003, 2.641, 19.664], [8.906, 5.364, 13.533], [9.058, 3.887, 18.214], [2.686, 2.602, 18.521], [2.976, 4.404, 15.174], [7.064, 2.384, 14.047], [2.929, 4.613, 12.378], [4.549, 4.279, 16.097], [3.618, 2.114, 16.969], [10.146, 9.521, 13.958], [7.932, 2.428, 18.805], [0.376, 0.694, 15.212], [0.646, 7.338, 15.464], [1.595, 7.768, 12.572], [0.225, 7.729, 13.799], [4.134, 5.839, 19.967], [1.784, 4.193, 13.822]]}, "structure_after_r2SCAN": {"cell_angstrom": [10.5, 10.5, 29.0], "elements": "Si Si O O O O O Si O O Si O O O Si O O O Si O O Si Si O O O O Si O O O O Si O Si O Si O Si O O O O O Si O Si Si Si O O Si Si O O O O O O Si O O O O O Si O Si Si O Si O O O O Hf O Hf Hf Hf O O O O O O Hf Hf Hf O O O Hf Hf Hf O O O O O Hf O O O O Hf Hf O O Hf O Hf O O O Hf Hf O O O Hf Hf O O Hf O Hf Hf O Hf O Hf O O O O O O O O O O O O O O O O O O O Ti O Ti O Bi O Ti O O Ti Bi O O Ti O Ti", "tags": "00011101010000001100100100011011000111101101111110000000010110110001011022212212211211211212211211212222111122221212121212111122212211111111222211111111111111111111111", "positions_angstrom": [[7.484, 8.54, 6.092], [7.099, 0.85, 6.081], [1.597, 6.34, 5.75], [5.868, 1.052, 11.737], [5.717, 4.116, 11.993], [9.258, 7.036, 13.299], [4.735, 9.194, 8.759], [1.324, 8.111, 11.058], [6.748, 2.186, 5.215], [8.304, 0.133, 11.432], [2.865, 2.581, 6.217], [6.34, 3.605, 7.325], [8.898, 7.745, 6.139], [1.711, 3.65, 5.781], [1.023, 4.974, 6.392], [5.766, 0.5, 6.981], [8.254, 4.715, 11.865], [4.194, 8.486, 14.529], [5.43, 6.338, 5.856], [4.28, 2.982, 5.577], [7.513, 2.586, 10.569], [6.027, 9.98, 8.231], [9.657, 0.68, 7.911], [5.777, 7.568, 18.111], [5.428, 6.012, 7.471], [2.886, 7.628, 7.707], [1.308, 4.886, 7.994], [4.14, 3.776, 11.692], [0.974, 6.658, 10.371], [9.919, 5.189, 6.2], [6.697, 0.341, 9.389], [6.463, 9.406, 13.545], [6.574, 5.019, 8.108], [10.076, 2.051, 8.706], [5.82, 3.424, 5.784], [1.758, 2.805, 10.051], [7.124, 1.017, 10.764], [3.784, 2.297, 12.336], [9.688, 7.573, 16.741], [6.456, 7.503, 5.426], [3.735, 1.064, 10.06], [10.245, 4.396, 9.901], [7.07, 8.876, 7.64], [8.882, 8.968, 16.498], [7.051, 4.095, 11.015], [6.618, 4.902, 9.694], [4.868, 9.724, 13.762], [4.257, 0.922, 11.614], [9.776, 0.06, 10.74], [3.097, 2.569, 7.817], [2.08, 8.963, 5.621], [1.762, 10.338, 6.451], [2.645, 7.499, 6.102], [8.332, 1.097, 7.101], [2.472, 10.2, 7.895], [7.482, 9.965, 5.281], [10.321, 6.966, 8.151], [2.516, 8.705, 10.112], [4.007, 6.961, 5.413], [0.463, 5.727, 9.149], [3.972, 10.048, 12.394], [2.395, 1.121, 5.697], [9.512, 10.181, 9.158], [4.124, 3.646, 10.057], [0.201, 0.15, 6.781], [9.241, 6.435, 7.029], [7.943, 5.784, 7.721], [0.167, 2.789, 9.98], [3.154, 8.936, 8.629], [0.171, 9.297, 11.188], [3.181, 2.485, 9.412], [5.884, 4.93, 5.128], [4.854, 4.243, 21.93], [4.856, 7.744, 21.923], [7.381, 0.75, 22.124], [9.852, 7.631, 19.917], [7.378, 7.748, 22.121], [3.597, 0.744, 23.507], [1.96, 9.379, 17.852], [8.847, 4.246, 23.519], [2.127, 7.74, 22.114], [0.325, 4.484, 13.581], [0.754, 6.059, 20.217], [-0.393, 0.756, 21.926], [8.627, 6.405, 17.042], [5.801, 4.487, 18.06], [3.599, 4.242, 23.513], [4.701, 4.25, 19.75], [2.085, 6.1, 18.591], [4.887, 2.496, 23.887], [10.332, 1.583, 11.081], [-0.397, 4.244, 21.936], [8.847, 7.747, 23.508], [4.573, 7.887, 16.357], [7.281, 5.881, 18.48], [2.448, 2.49, 23.942], [2.802, 7.279, 17.053], [8.842, 2.428, 20.23], [-0.361, 9.498, 23.87], [1.434, 9.702, 15.935], [1.016, 9.494, 22.403], [-0.395, 7.742, 21.925], [2.131, 0.747, 22.117], [2.448, 9.492, 23.928], [5.102, 5.97, 15.929], [-0.331, 0.83, 19.815], [-0.625, 4.16, 19.768], [6.042, 6.02, 20.247], [7.698, 6.002, 23.941], [8.851, 0.748, 23.51], [4.858, 0.754, 21.928], [1.011, 2.494, 22.416], [0.314, 7.697, 18.016], [4.887, 9.495, 23.875], [5.468, 2.943, 15.856], [6.263, 5.996, 22.412], [4.743, 0.968, 16.6], [7.379, 4.247, 22.133], [3.862, 9.755, 17.345], [2.449, 5.997, 23.938], [4.678, 7.708, 19.888], [6.266, 9.498, 22.411], [6.274, 9.5, 16.381], [8.428, 0.543, 18.784], [6.955, 9.606, 18.387], [6.215, 2.804, 20.217], [3.596, 7.741, 23.502], [1.011, 5.991, 22.415], [7.7, 9.497, 23.939], [7.786, 9.83, 14.965], [-0.362, 5.998, 23.887], [6.263, 2.498, 22.418], [3.256, 4.474, 17.986], [2.805, 8.25, 19.364], [5.905, 9.37, 20.105], [7.895, 1.225, 15.213], [8.201, 8.215, 19.086], [0.869, 4.252, 18.343], [0.364, 9.45, 20.198], [4.806, 0.597, 14.641], [7.699, 2.496, 23.946], [4.887, 5.995, 23.879], [-0.361, 2.494, 23.89], [2.128, 4.243, 22.13], [8.746, 5.856, 19.908], [8.109, 4.36, 14.613], [1.132, 0.784, 18.322], [1.609, 2.034, 14.132], [0.823, 2.511, 20.207], [6.178, 1.119, 18.011], [3.389, 2.709, 19.795], [9.166, 5.178, 13.403], [8.29, 3.9, 18.358], [2.167, 2.722, 18.549], [2.984, 4.273, 15.239], [6.792, 2.751, 14.228], [3.029, 4.645, 12.422], [4.434, 4.416, 16.439], [3.131, 1.978, 17.108], [9.786, 9.788, 14.11], [7.43, 2.328, 18.962], [0.363, 0.875, 15.415], [0.187, 7.26, 15.492], [1.509, 7.833, 12.652], [0.122, 8.085, 13.878], [3.518, 5.93, 19.978], [2.019, 3.765, 13.813]]}, "run_times": ["melt and quench of 2 cells with the learned potential PET-MAD, 64 runs (167 atoms): 2,158 to 6,281 s each on 4 vCPUs (AMD EPYC, Intel Xeon).", "r²SCAN relaxation, 128 runs (167 atoms): 103 to 1,185 s each on 16 vCPUs (AMD EPYC, Intel Xeon).", "HSE06 single point, 4 runs (167 atoms): 488 to 725 s each on 16 vCPUs (AMD EPYC, Intel Xeon)."]}